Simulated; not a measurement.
{"formula": "Ho2Zn(SO4)2(TeO3)2", "space_group": "P-1", "property": "orbital make-up of the electronic states", "method": {"name": "r²SCAN, with Löwdin's projections of the states", "program": "our DFT code", "known_error": "In our tests on 61 crystals, our DFT code and VASP agreed within 0.05 eV on a centre and 1 point on a share nine times in ten, but another choice of orbitals often changes a share by 10 to 60% of itself, and typically moves a centre by 0.1 eV, or by 0.3 for an early metal's d and 0.7 for a metal's p."}, "notes": ["Our DFT code projects the states on free atoms' orbitals, made orthogonal by Löwdin's method, and our own script averages over energy, so counts and shares are approximate.", "A shell's centre is the mean energy of the middle 80% of its filled states, over all its element's atoms, and its marks are the means around their 10% and 90% points. Its count includes its share of the bonds, so a formally empty shell has one too.", "What a shell has below the lowest energy that is counted, as in the 2s bands of N, O and F, is left out, so its count can be short.", "In our tests against measurement (in arXiv:1505.05245 and arXiv:2007.11150), r²SCAN put the d states of Zn and Cd 1.6 to 3.2 eV too high.", "Energies are from the valence-band top, and states are counted down to −12 eV, or −17 for Zn 3d and Te 5s. A shell may have gaps between its marks, so its centre is a mean and needn't be a level. Weight in a distant band can pull a mark far out, and the centre too.", "The shares of the highest filled and the lowest empty state are means over any states that are degenerate with them. Those within 0.3 eV can differ, since a flatter band nearby can outweigh that state.", "The rest of the states lies in shells that aren't named, such as most elements' outer s, or in no orbital, as between the atoms. Most metals' empty p shells aren't projected on, so their neighbours' counts and shares take in part of that weight.", "The d shell of Ho is wide enough to take in part of the neighbours' states, so its weight in the filled states can be too high.", "These states are calculated without spin–orbit coupling, which would split Te 5p.", "The remaining notes are on the crystal's structure and ground state.", "Ho is calculated as trivalent, with its 4f electrons held in the core, so their moment and levels are left out. Its PAW file is pslibrary's, regenerated with an added f projector that was set by agreement with VASP.", "The gap in r²SCAN is usually too narrow, but the 4f levels that are left out, above all Pr's and Tb's, can really lie inside a wide gap, and make the real one narrower still.", "The ground state's values with spin–orbit coupling are our DFT code's without it, plus the changes that VASP finds in r²SCAN, since our DFT code can't add it with our PAW files that hold 4f electrons in the core."], "values": {"filled_shells": {"Ho 5d": {"electrons_per_atom": 1.1, "centre_eV": -3.62, "lower_mark_eV": -7.5, "upper_mark_eV": -1.1}, "Zn 3d": {"electrons_per_atom": 9.9, "centre_eV": -3.97, "lower_mark_eV": -5.1, "upper_mark_eV": -1.8}, "Te 5s": {"electrons_per_atom": 1.3, "centre_eV": -7.77, "lower_mark_eV": -9.6, "upper_mark_eV": -0.9}, "Te 5p": {"electrons_per_atom": 1.9, "centre_eV": -3.88, "lower_mark_eV": -5.6, "upper_mark_eV": -0.9}, "S 3p": {"electrons_per_atom": 1.2, "centre_eV": -6.63, "lower_mark_eV": -7.3, "upper_mark_eV": -4.3}, "O 2p": {"electrons_per_atom": 4.9, "centre_eV": -2.88, "lower_mark_eV": -6.8, "upper_mark_eV": -0.7}}, "shares_within_0.3_eV_of_the_valence_band_top_percent": {"O 2p": 79, "Zn 3d": 16, "Ho 5d": 1, "Te 5s": 1, "Te 5p": 1, "the rest": 2}, "shares_within_0.3_eV_of_the_conduction_band_bottom_percent": {"Te 5p": 57, "O 2p": 19, "Ho 5d": 9, "the rest": 14}, "shares_of_the_highest_filled_state_percent": {"O 2p": 81, "Zn 3d": 16, "the rest": 2}, "shares_of_the_lowest_empty_state_percent": {"Te 5p": 58, "O 2p": 16, "Ho 5d": 12, "S 3p": 1, "the rest": 13}}, "structure": {"cell": {"a": 5.232, "b": 7.776, "c": 8.055, "alpha": 64.27, "beta": 73.24, "gamma": 85.44}, "sites": [["Ho", "2i", 0.0775, 0.2518, 0.5177], ["Zn", "1a", 0, 0, 0], ["Te", "2i", 0.4847, 0.7255, 0.1625], ["S", "2i", 0.2408, 0.7538, 0.7483], ["O", "2i", 0.1092, 0.5913, 0.751], ["O", "2i", 0.1336, 0.77, 0.9304], ["O", "2i", 0.1785, 0.9249, 0.5865], ["O", "2i", 0.2479, 0.5593, 0.3958], ["O", "2i", 0.2487, 0.923, 0.1686], ["O", "2i", 0.2783, 0.1943, 0.7459], ["O", "2i", 0.4686, 0.2672, 0.2871]], "relaxed_in": "r²SCAN", "starting_structure": "a calculated one from the Materials Project"}, "ground_state": {"method": "r²SCAN", "program": "our DFT code", "energy_above_hull_meV_per_atom": 0, "magnetic_order_without_4f_moments": "none"}, "run_times": {"this_property": ["Our DFT code, r²SCAN single point with density of states (21 atoms, 80 k-points, 704-point k-mesh for the density of states): 66 s on 16 vCPUs (AMD EPYC)."]}}